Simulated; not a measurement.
{"formula": "TlPHSe3", "space_group": "C2/m", "property": "refractive index and optical absorption", "method": {"name": "r²SCAN+rVV10 by independent particles, moved to HSE06's gap, without excitons, local fields, phonons or spin–orbit coupling", "program": "dft", "known_error": "In our tests on 54 crystals with direct gaps over 1.2 eV, it missed the refractive index measured below the gap by 3% on average, while Abbe numbers were about a quarter too high, and absorption near the edge was often only half the measured."}, "notes": ["Local fields, which are strong in a molecule or a molecular ion, would lower the index most along its bonds, and can halve the birefringence. If p, d or f levels of Tl form a band edge, spin–orbit coupling mixes them, which can brighten a weak or forbidden transition, though not one that parity forbids, and can shrink the spread between polarisations.", "The onsets share the error of HSE06's gap. In our tests on 150 semiconductors to which it gave 1 to 4 eV, HSE06 missed the measured gap by 0.3 eV on average, and was up to about 1 eV too narrow in ionic ones.", "The remaining notes are on the crystal's structure and ground state.", "Without spin–orbit coupling, a narrow gap in r²SCAN+rVV10 of a compound of Sb, Te, Hg or Tl can be too wide as well as too narrow."], "caution": "Some of these results are doubtful; see the notes after them.", "values": {"refractive_index_at_long_wavelengths": 2.71, "electronic_permittivity": 7.37, "refractive_index_at_589_nm": 3.02, "refractive_index_at_589_nm_by_polarisation": {"along b": 2.86, "at 21° from a": 3.03, "at 38° from c": 3.17}, "birefringence_at_long_wavelengths": 0.239, "birefringence_at_589_nm": 0.31, "abbe_number": null, "onset_of_direct_absorption_at_1_per_μm_eV": 2.26, "onset_above_band_gap_eV": 0.52, "onset_of_direct_absorption_at_10_per_μm_eV": 2.98, "direct_absorption_at_589_nm_per_μm": 0.14, "efficiency_of_an_ideal_solar_cell_0.5_μm_thick_by_direct_absorption_percent": 13.6}, "structure": {"cell": {"a": 12.255, "b": 7.271, "c": 6.881, "beta": 107.84}, "sites": [["Tl", "4i", 0.2055, 0, 0.7095], ["P", "4i", 0.4745, 0, 0.3272], ["H", "4g", 0, 0.2641, 0], ["Se", "4i", 0.2916, 0, 0.2039], ["Se", "8j", 0.0614, 0.2497, 0.2672]], "relaxed_in": "r²SCAN+rVV10", "starting_structure": "a calculated one from the Alexandria database"}, "ground_state": {"method": "r²SCAN+rVV10", "program": "dft", "energy_above_hull_meV_per_atom": 13, "magnetic_order": "none"}, "notes_on_the_results": {"notes": ["Every transition is moved up by 0.55 eV, which makes the least direct gap 1.84 eV, as in HSE06. The band gap in HSE06 is 1.74 eV, and without phonons nothing is absorbed between the two.", "The transition across r²SCAN+rVV10's least direct gap, at Γ, is forbidden or nearly so: its Kane energy 2|p|²/m is under 0.01 eV. The first transition at that point whose mean Kane energy is 1 eV or more lies 1.10 eV higher.", "Direct absorption that is under 1 per μm, but can still matter in a thick piece, begins at the least direct gap of 1.84 eV.", "Some polarisation reaches 1 per μm at 2.18 eV, and at 2.48 eV all of them do, a spread of 0.30 eV. The first polarisation lies at 32° from c and the last along b, 90° apart.", "Up to 9 eV, the mean ε₂, smoothed by 0.1 eV, has a peak of 13 at 4.7 eV.", "Light of 589 nm lies above the direct gap, so the index there is the real part of a complex one, which we haven't tested and which can change fast with the wavelength. The mean index rises by 0.2762 from 656 to 486 nm, for an Abbe number of 7.3, which doesn't count, since the crystal absorbs at or near those wavelengths.", "Sunlight (AM1.5G) offers 21.4 mA/cm² above the band gap of 1.74 eV, of which a film 500 nm thick on a mirror, with no reflection at its front, absorbs 10.4 by direct transitions. With only the radiative loss of a perfect absorber with that gap, a film's efficiency would be 13.6%."]}, "run_times": {"this_property": ["HSE06 single point with band energies (12 atoms, 60 k-points, bands at 2 k-points): 40 s on 16 vCPUs (Intel Xeon).", "r²SCAN+rVV10 single point with independent-particle optics (12 atoms, 60 k-points, 121 bands, k·p interpolation between the k-points): 1.7 min on 4 vCPUs (Intel Xeon).", "r²SCAN+rVV10 single point with independent-particle optics (12 atoms, 60 k-points, 1 k-point for the optics, 19 empty bands): 47 s on 4 vCPUs (Intel Xeon).", "Together these used 20 vCPU-minutes."]}}